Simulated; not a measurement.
{"formula": "VNi12Sn3", "space_group": "P4/mmm", "property": "magnetic ground state among collinear orders", "method": {"name": "r²SCAN", "program": "dft", "known_error": "On metals of V to Ni other than oxides and halides in our tests, it told rightly whether a magnet has a net moment or is an antiferromagnet in 82 of 96, made strong magnets' net moments 14% too large on average, and gave moments to 13 of 22 that have no magnetic order. Its competing phases and elements may have used any of our builds. Put on one zero, their energies agreed within 0.13 meV per atom in nine of ten, but about one magnetic run in fifty ended in another state."}, "notes": ["The values leave out spin–orbit coupling."], "values": {"magnetic_order": "none", "kind_of_order_is_decided_in_this_method": true, "net_moment_μB_per_formula_unit": 0.0}, "structure": {"cell": {"a": 3.655, "c": 14.507}, "sites": [["V", "1a", 0, 0, 0], ["Ni", "1c", 0.5, 0.5, 0], ["Ni", "1d", 0.5, 0.5, 0.5], ["Ni", "2h", 0.5, 0.5, 0.2424], ["Ni", "4i", 0, 0.5, 0.1127], ["Ni", "4i", 0, 0.5, 0.3716], ["Sn", "1b", 0, 0, 0.5], ["Sn", "2g", 0, 0, 0.2448]], "relaxed_in": "r²SCAN", "starting_structure": "a calculated one from the Alexandria database"}, "ground_state": {"method": "r²SCAN", "program": "dft", "energy_above_hull_meV_per_atom": 5}, "notes_on_the_results": {"notes": ["No lower state came from starting with parallel spins."]}}